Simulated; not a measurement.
{"formula": "SnS2", "space_group": "P-3m1", "property": "the band gap in LAK, TASK, mTASK or HLE17, semilocal stand-ins for a hybrid", "method": {"name": "a meta-GGA made for gaps, starting from the crystal as relaxed in r²SCAN+rVV10", "program": "VASP 6.6.1", "settings": {"functional": "HLE17"}, "run_in": "HLE17", "in_general": "Each meta-GGA is self-consistent on the ground state's structure and magnetic order, without spin–orbit coupling. In our tests against measured gaps, mean errors for s–p semiconductors and wide-gap insulators were: TASK +0.1 and −0.5 eV, mTASK +0.4 and +0.5, LAK −0.2 and −2.4, HLE17 −0.3 and −1.7, and r²SCAN −0.6 and −2.5. All were low for oxides with empty d shells, and TASK averaged −0.7 in oxides and fluorides. VASP gives the levels, and our own scripts find the band edges. Any check in GPAW calls Libxc through a wrapper of our own for LAK and HLE17, and makes some of its PAW files afresh.", "caveats": ["HLE17's authors scaled its exchange and correlation empirically, partly to match semiconductors' measured band gaps, and this crystal may have been among those used."]}, "structure": {"cell": {"a": 3.661, "c": 5.965}, "sites": [["Sn", "1a", 0, 0, 0], ["S", "2d", "1/3", "2/3", 0.2455]], "relaxed_in": "r²SCAN+rVV10", "starting_structure": "a measured one from the Crystallography Open Database"}, "values": {"band_gap_in_HLE17_in_eV": 1.79, "excess_of_the_least_direct_gap_over_the_band_gap_in_HLE17_in_eV": 0.39}, "notes_on_the_results": {"notes": ["Band gap in HLE17, by VASP, on the structure that r²SCAN+rVV10 gave: 1.79 eV, indirect, from a point near k = (0.09, 0.06, 0) to a point near k = (0, 0.47, 0.33). The least direct gap is 2.18 eV, at Γ. Here k is in the reciprocal axes of the conventional cell.", "Band gap in r²SCAN+rVV10 itself, by our DFT code in the ground state: 1.73 eV, indirect, from a point near k = (0.09, 0.09, 0) to a point near k = (0, 0.47, 0.31)."]}, "run_times": {"this_calculation": ["VASP, HLE17 ground state and band-edge search (3 atoms, 196 k-points): 44 s on 16 vCPUs (AMD EPYC)."]}}